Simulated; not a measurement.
{"formula": "FeSe4O10", "space_group": "Pnc2", "property": "electric field gradients and quadrupole couplings", "method": {"name": "r²SCAN+U (U = 2.5 eV on Fe)", "program": "dft", "known_error": "In our tests on 74 crystals, none a known magnet or with a U, 83 quadrupole couplings lay typically 10% from the measured ones, but small ones can be far off, and in four salts with nearly degenerate d orbitals Fe's Mössbauer splittings were mostly 1.6 to 3 times too large."}, "notes": ["The gradients are for atoms at rest. Vzz is the tensor's principal value of largest size. A coupling is the size of eQVzz/h, for the isotope's tabulated quadrupole moment Q (Stone, IAEA, INDC(NDS)-0833, 2021). A site's number counts its element's sites in the structure's order.", "The gradients are those of the magnetic state, whose order, uneven filling of the orbitals or slight distortion can give a site a gradient or an asymmetry that the structure's symmetry forbids. Where it makes a site's atoms differ, the largest is given. An NQR line leaves out the hyperfine field of that order, which would split it.", "The remaining notes are on the crystal's structure and ground state.", "In our tests on oxides, the gap in r²SCAN with a U missed measured ones by 0.5 eV on average, and was about as often too wide as too narrow.", "r²SCAN+U can choose the wrong magnetic order, or give one to a crystal that really has none."], "caution": "Some of these results are doubtful; see the notes after them.", "values": {"sites": {"Fe": {"Vzz_1e21_V_per_m2": -3.19, "asymmetry": 0.49}, "Se1": {"Vzz_1e21_V_per_m2": -30.1, "asymmetry": 0.64}, "Se2": {"Vzz_1e21_V_per_m2": -33.9, "asymmetry": 0.59}, "O1": {"Vzz_1e21_V_per_m2": 17.0, "asymmetry": 0.41, "Vzz_axis": "at 26° to its shortest bond (to Se)", "isotope": "17O", "quadrupole_coupling_size_MHz": 10.5, "highest_NQR_line_MHz": 3.06}, "O2": {"Vzz_1e21_V_per_m2": 14.8, "asymmetry": 0.82, "Vzz_axis": "at 29° to its shortest bond (to Se)", "isotope": "17O", "quadrupole_coupling_size_MHz": 9.15, "highest_NQR_line_MHz": 2.49}, "O3": {"Vzz_1e21_V_per_m2": 14.8, "asymmetry": 0.24, "Vzz_axis": "towards a neighbouring Se", "isotope": "17O", "quadrupole_coupling_size_MHz": 9.19, "highest_NQR_line_MHz": 2.73}, "O4": {"Vzz_1e21_V_per_m2": 15.7, "asymmetry": 0.16, "Vzz_axis": "towards a neighbouring Se", "isotope": "17O", "quadrupole_coupling_size_MHz": 9.71, "highest_NQR_line_MHz": 2.9}, "O5": {"Vzz_1e21_V_per_m2": 14.1, "asymmetry": 0.32, "Vzz_axis": "towards a neighbouring Se", "isotope": "17O", "quadrupole_coupling_size_MHz": 8.75, "highest_NQR_line_MHz": 2.58}, "O6": {"Vzz_1e21_V_per_m2": 14.7, "asymmetry": 0.3, "Vzz_axis": "towards a neighbouring Se", "isotope": "17O", "quadrupole_coupling_size_MHz": 9.09, "highest_NQR_line_MHz": 2.68}}}, "structure": {"cell": {"a": 5.878, "b": 6.921, "c": 10.375}, "sites": [["Fe", "2a", 0, 0, 0], ["Se", "4c", 0.2256, 0.1481, 0.2945], ["Se", "4c", 0.2822, 0.6427, 0.1142], ["O", "2a", 0, 0, 0.3688], ["O", "2b", 0.5, 0, 0.5281], ["O", "4c", 0.1226, 0.1762, 0.1446], ["O", "4c", 0.1642, 0.142, 0.8626], ["O", "4c", 0.2669, 0.6779, 0.5062], ["O", "4c", 0.4196, 0.7357, 0.2394]], "relaxed_in": "r²SCAN+U (U = 2.5 eV on Fe)", "starting_structure": "a calculated one from the Materials Project"}, "ground_state": {"method": "r²SCAN+U", "program": "dft", "energy_above_hull_meV_per_atom": 98, "magnetic_order": "antiferromagnetic"}, "notes_on_the_results": {"notes": ["By Löwdin's projections, O1's p orbital along the axis of Vzz holds 1.33 electrons, and the two across it 1.78 each on average; O3's p orbital along the axis of Vzz holds 1.41 electrons, and the two across it 1.80 each on average; O4's p orbital along the axis of Vzz holds 1.40 electrons, and the two across it 1.79 each on average. These counts move charge from anions to cations, so they compare only between sites with like neighbours, and to about 0.03 electron. In our tests such counts followed large changes of a gradient, but not always those of about 10%.", "Where the asymmetry is near 1, Vzz's sign and axis say little.", "The remaining notes are on the crystal's structure and ground state.", "The electrons with a U may settle in several states, and this is the lowest that a search found in this cell."]}, "run_times": {"this_property": ["r²SCAN+U single point with electric field gradients (60 atoms, 54 k-points, spin-polarised): 1.9 min on 16 vCPUs (AMD EPYC).", "r²SCAN+U single point (60 atoms, 54 k-points, spin-polarised): 1.7 min on 16 vCPUs (AMD EPYC).", "Together these used 58 vCPU-minutes."]}}